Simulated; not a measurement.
{"material": "Pt₅Al₃", "family": "compounds of solder joints and wire bonds", "design": {"compound": "Pt5Al3", "pad": "Pt", "solder": "Al"}, "formula": "Pt5Al3", "started_from": "a structure of the plain compound from a list of calculated crystals, which a learned potential may have relaxed", "space_group_of_that_start": "Pbam", "method": "r²SCAN, at 0 K, with the cell and atoms relaxed and without spin–orbit coupling", "check_against_measurements": {"summary": "For plain compounds the change of volume passed its check against diffraction, where differences between two missed by 1.6 percentage points (root mean square, 106 crystals), or 2.1 for those of Fe and Co (19). Differences in the heat missed calorimetry's by 11 kJ for each mole of atoms on 44 crystals, and by 9 on 8 of Fe and Co. Young's modulus was compared with measurements on 15, one of them calculated in another structure, while Fe₃Al, tried later, gave no value. The energy above rivals is unchecked.", "properties": {"change of volume": {"bar": "met", "least_change_taken_as_resolved": "2.2 percentage points"}, "heat of reaction": {"bar": "missed, with an error in a change of 11 kJ for each mole of atoms, against a bar of 8 and 27 for predicting no change", "least_change_taken_as_resolved": "11.1 kJ/mol of atoms"}, "Young's modulus": {"bar": "missed, with an error in a ratio of a factor of 1.33, against a bar of 1.22 and 1.58 for predicting no change", "least_change_taken_as_resolved": "34%"}}}, "warnings": "The compound is in the lowest of the ordered structures that were tried, which isn't always the one that is known, and it may form only when hot or under pressure. Most measured compounds of Cu, Ni, Fe and Co give out more heat than is calculated, so a positive heat needn't mean that one doesn't form. The rivals are the elements and a list of binary compounds, calculated in the same way, with no solid solutions or ternary compounds. Phonons aren't tested.", "volume_change_on_forming_from_the_solid_elements_percent": -6.42, "heat_of_formation_kJ_per_mole_of_atoms": -92.65, "energy_above_its_rivals_kJ_per_mole_of_atoms": -0.31, "rivals_lowest_mixture_by_shares_of_the_atoms": {"Pt2Al": 0.75, "PtAl": 0.25}, "largest_move_of_an_atom_on_relaxing_angstrom": 0.02, "largest_strain_of_the_cells_shape_percent": 0.2, "passes_the_test_of_stability": true, "test_of_stability": "On relaxing, no atom moves by over 0.6 Å and the cell's shape strains by at most 12%. The crystal also lies at most 5 kJ for each mole of atoms above its rivals, or, if the compound without additives already lies above its own rivals, at most 5 kJ more than that.", "volume_cubic_angstrom_per_atom": 14.528, "density_g_per_cm3": 15.093, "structure_before_relaxing": {"cell_angstrom": [[5.4704, 0.0, 0.0], [0.0, 10.8552, 0.0], [0.0, 0.0, 3.9968]], "symbols": ["Al", "Al", "Al", "Al", "Al", "Al", "Pt", "Pt", "Pt", "Pt", "Pt", "Pt", "Pt", "Pt", "Pt", "Pt"], "fractional_positions": [[0.68275, 0.64082, 0.5], [0.31725, 0.35918, 0.5], [0.18275, 0.85918, 0.5], [0.81725, 0.14082, 0.5], [0.0, 0.5, 0.0], [0.5, 0.0, 0.0], [0.79535, 0.3936, 0.5], [0.20465, 0.6064, 0.5], [0.29535, 0.1064, 0.5], [0.70465, 0.8936, 0.5], [0.93144, 0.73374, 0.0], [0.06856, 0.26626, 0.0], [0.43144, 0.76626, 0.0], [0.56856, 0.23374, 0.0], [0.0, 0.0, 0.0], [0.5, 0.5, 0.0]]}, "structure_after_relaxing": {"cell_angstrom": [[5.4237, -0.0, 0.0], [-0.0, 10.7957, 0.0], [0.0, 0.0, 3.9699]], "symbols": ["Al", "Al", "Al", "Al", "Al", "Al", "Pt", "Pt", "Pt", "Pt", "Pt", "Pt", "Pt", "Pt", "Pt", "Pt"], "fractional_positions": [[0.68361, 0.63939, 0.5], [0.31639, 0.36061, 0.5], [0.18361, 0.86061, 0.5], [0.81639, 0.13939, 0.5], [0.0, 0.5, 0.0], [0.5, -0.0, 0.0], [0.79213, 0.39258, 0.5], [0.20787, 0.60742, 0.5], [0.29213, 0.10742, 0.5], [0.70787, 0.89258, 0.5], [0.9309, 0.73146, 0.0], [0.0691, 0.26854, -0.0], [0.4309, 0.76854, -0.0], [0.5691, 0.23146, 0.0], [-0.0, -0.0, 0.0], [0.5, 0.5, 0.0]]}, "hill_moduli_GPa": {"young": 195.9, "bulk": 220.0, "shear": 72.5}, "elastic_constants_in_the_relaxed_structures_axes_GPa": [[337.4, 145.7, 182.4, 0.0, -0.0, -0.0], [145.7, 311.5, 181.2, 0.0, -0.0, -0.0], [182.4, 181.2, 315.8, 0.0, -0.0, -0.0], [0.0, 0.0, 0.0, 77.8, -0.0, -0.0], [-0.0, -0.0, -0.0, -0.0, 100.6, -0.0], [-0.0, -0.0, -0.0, -0.0, -0.0, 46.2]], "elasticity": "Voigt order xx, yy, zz, yz, xz, xy, with engineering shears, from stresses under strains of about 1% with the atoms relaxed. The moduli are Hill's means for random grains.", "run_times": ["r²SCAN relaxation of the cell, 2 runs (16 atoms): 60 to 153 s each on 16 vCPUs (Intel Xeon).", "r²SCAN relaxation in a strained cell, 9 runs (16 atoms): 67 to 169 s each on 16 vCPUs (AMD EPYC, Intel Xeon).", "r²SCAN bands in the DFT code (16 atoms): 33 s on 16 vCPUs (AMD EPYC)."]}